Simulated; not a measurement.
{"material": "anatase TiO₂, as a (100) film at +3% biaxial strain", "wanted": "its permittivity, soft modes and gap, as a capacitor's dielectric", "series": ["anatase TiO₂, as a (hkl) film at +3% biaxial strain: the film's plane changes", "anatase TiO₂, as a (100) film under biaxial strain: the strain changes"], "method": "Plane-wave PAW DFT in VASP 6.6.1 (a patched build, r10), at 0 K and without spin, in a neutral periodic cell, Ti₈O₁₆. It has a cutoff of 600 eV, mostly the GW potentials, a correction for Pulay stress, and 8 k-points, moved a quarter of a step off Γ. The learned potential PET-MAD searched for distortions from 33 shaken starts, and PBEsol relaxed its lowest minimum. Each functional relaxed the atoms and the lattice itself, and went on downhill wherever a vibration at Γ was unstable, alone or with a strain, whose stiffness was taken from the learned potential. So only distortions with this cell's period were tried. The film is a bulk cell with no surfaces, which can stretch and shear out of its plane. Its strain is counted from the stress-free cell's lattice in the same functional, made tetragonal at its own volume, and is positive in tension. Force constants are by central differences: along all 69 directions in PBEsol, and along the soft and polar ones (16 in r²SCAN+rVV10 and 16 in the LDA) in the others, with PBEsol's between the rest. Optical permittivities and Born charges are by perturbation theory, which VASP doesn't have for meta-GGAs. So each permittivity that is labelled r²SCAN+rVV10 has that functional's structure and forces, but PBEsol's optical part and Born charges on that structure. For fields of 1 MV/cm, the atoms are relaxed at fixed strain under the field's forces on their zero-field Born charges, with the symmetry that the field leaves. Gaps are on a finer mesh through Γ. A hybrid's is for the r²SCAN+rVV10 structure, as PBEsol's gap there plus the hybrid's change from it on a coarse mesh. The dielectric-dependent hybrid is PBE0 with its share of exact exchange set to 1 over PBEsol's mean optical permittivity there. G₀W₀'s gap is likewise PBEsol's plus its change, from PBEsol's orbitals in the primitive cell, with full-frequency screening and the basis extrapolated from cutoffs of 250 and 400 eV.", "definitions": "Permittivities are relative and at fixed strain, for one domain with classical ions at 0 K, and have no part from moving walls, hopping defects or carriers. a, b and c are the conventional axes of the ideal anatase structure, as this cell deforms them. Where it shears them, values along a, b and c are along the three perpendicular directions that lie nearest to them. A mean is a third of the trace. A numerical range is for every force constant being 0.1 eV/Å² stiffer or softer, and a permittivity is given as over a value where a direction that carries a dipole is too flat to resolve. The permittivity between two fields is the change in electric displacement over the change in field, each applied to the relaxed cell. An axis's soft mode is the lowest transverse vibration that gives at least a tenth of the ions' permittivity along it, or else the one that gives most. Where several give about a tenth, a slight change in the forces can change which that is. Even with no strain, a film's plane can split equal vibrations, and so their share. A negative frequency is an imaginary one. A polar distortion is one that allows a polarisation which the ions on their ideal sites wouldn't, and may be only a dopant's off-centring. Shifts are from the nearest ideal sites, less the anions' mean shift. Their polarisation has no part from the electrons, and includes that of the atoms that move around a dopant or vacancy, which isn't ferroelectricity. Space groups hold within 0.012 Å, and coordinations are Hoppe's effective ones. A cell's framework is the bonds of the cations on Ti's sites, up to 1.3 times each one's mean length. The cell counts as its phase while it keeps most of the ideal framework's bonds, gains few others, and keeps roughly its shape, so it may be tilted, distorted, or rebuilt around a dopant.", "known_errors": ["Against measurements, where the first method is judged by marks that were set beforehand. In these checks alone, a cell with any polar distortion counts as having a 1/ε of 0, since none of the measured crystals is ferroelectric.", "1/ε of rutile, anatase, SnO₂ and GeO₂ at room temperature, in r²SCAN+rVV10, PBEsol and the LDA: 7 values are off by a mean 27%, 31% and 21%, or with signs −23%, −31% and −19% (mark 20%). That misses.", "1/ε of rutile, titanates and BaZrO₃ under 50 K, in r²SCAN+rVV10, PBEsol and the LDA: 6 values are off by a mean 32%, 49% and 31%, or with signs −27%, −49% and −2.7% (mark 20%). That misses.", "1/ε between undoped oxides or their axes, in r²SCAN+rVV10, PBEsol and the LDA: 20 changes are off by 23%, 24% and 26% of their mean size (mark 50%); the sign is right in 20, 20 and 20 of 20 (mark 80%). That passes. Scored again afterwards, with each polar cell's own permittivity: 20 changes are off by 24%, 26% and 26% of their mean size; the sign is right in 20, 19 and 20 of 20.", "Anatase's soft mode under strain, with no measurement on strained rutile, in r²SCAN+rVV10, PBEsol and the LDA: 3 changes are off by 113%, 121% and 62% of their mean size (mark 50%); the sign is right in 3, 3 and 3 of 3 (mark 100%). That misses.", "SrTiO₃'s permittivity between ±1 MV/cm at room temperature, from a fit that is probably extrapolated, and which of two directions in rutile a field lowers more, in r²SCAN+rVV10, PBEsol and the LDA: 1 value is off by 39%, 54% and 17%, or with signs 39%, 54% and 17% (mark 30%); the sign is right in 1, 1 and 1 of 1 (mark 100%). That misses.", "Undoped oxides' soft modes at room temperature, in r²SCAN+rVV10, PBEsol and the LDA: 11 values are off by a mean 17%, 27% and 15%, or with signs −14%, −27% and −9% (mark 15%). That misses.", "Lattice constants from rutile to RuO₂, IrO₂ and SnO₂, in r²SCAN+rVV10, PBEsol and the LDA: 6 changes are off by 10%, 17% and 16% of their mean size (mark 20%); the sign is right in 6, 6 and 6 of 6 (mark 100%). That passes.", "Undoped oxides' lattice constants at room temperature, in r²SCAN+rVV10, PBEsol and the LDA: 12 values are off by a mean 0.2%, 0.3% and 1.2%, or with signs −0.2%, −0.3% and −1.2% (mark 0.5%). That passes.", "Undoped oxides' optical permittivity, which for the first method is PBEsol's on its structure, in r²SCAN+rVV10, PBEsol and the LDA: 7 values are off by a mean 15%, 16% and 15%, or with signs 15%, 16% and 15% (mark 10%). That misses.", "Undoped oxides' gaps, mostly optical ones, in HSE06, the dielectric-dependent hybrid, r²SCAN+rVV10, PBEsol and the LDA: 18 values are off by a mean 8%, 6%, 29%, 42% and 40%, or with signs −2.6%, 3.0%, −29%, −42% and −40% (mark 10%); 11 changes are off by 38%, 20%, 38%, 48% and 43% of their mean size (mark 50%); the sign is right in 10, 11, 10, 9 and 10 of 11 (mark 80%). That passes.", "A ferroelectric cell's permittivity is that of one frozen domain. So a dopant or strain that makes it more polar can lower it here, and yet raise it at room temperature, by bringing the Curie point nearer. No such permittivity has a check against measurements.", "A finer k-mesh moved a soft mode's force constant by up to 0.1 eV/Å² in rutile, anatase and SrTiO₃, which is about 3% of a permittivity of 100, and 30% of one of 1,000. Equivalent axes can differ by as much. Four cases were repeated whole on finer meshes, which moved their gaps by under 1%.", "In the first 63 repeats in Quantum ESPRESSO, with other potentials, PBEsol's 1/ε differed by a median 3%. Soft crystals differed more: KTaO₃'s permittivity was about 330 here and 2,500 there, and BaO's 109 and 75.", "The learned potential slightly favours polar forms. Of the first 135 cells that were searched again from another seed, two ended lower, by 1 and 4 meV per formula unit. "], "static_permittivity_normal_to_the_film": {"r²SCAN+rVV10": 45.7, "PBEsol": 47.9, "LDA": 41.4}, "static_permittivity_along_a_b_c": {"r²SCAN+rVV10": [45.7, 122, 27.9], "PBEsol": [47.9, 153, 29.6], "LDA": [41.4, 108, 27.6]}, "mean_static_permittivity": {"r²SCAN+rVV10": 65.2, "PBEsol": 76.9, "LDA": 59.1}, "optical_permittivity_along_a_b_c": {"PBEsol on the r²SCAN+rVV10 structure": [7.13, 6.48, 6.21], "PBEsol": [7.12, 6.46, 6.2], "LDA": [7.13, 6.52, 6.23]}, "normal to the film": {"static_permittivity's_numerical_range": {"r²SCAN+rVV10": [45.3, 46.1], "PBEsol": [47.5, 48.4], "LDA": [41.1, 41.7]}, "permittivity_between_fields_of_±1_MV_per_cm": {"r²SCAN+rVV10": 45.7, "PBEsol": 47.9, "LDA": 41.4}, "polarisation_gained_in_each_field_uC_per_cm2": {"r²SCAN+rVV10": [3.96, 3.96], "PBEsol": [4.16, 4.16], "LDA": [3.58, 3.58]}, "energy_stored_in_each_field_J_per_cm3": {"r²SCAN+rVV10": [1.98, 1.98], "PBEsol": [2.07, 2.07], "LDA": [1.8, 1.8]}}, "soft_mode_along_a_b_c_per_cm": {"r²SCAN+rVV10": [287, 157, 319], "PBEsol": [276, 140, 307], "LDA": [290, 166, 327]}, "its_share_of_the_ions'_permittivity": {"r²SCAN+rVV10": [0.7, 0.96, 0.98], "PBEsol": [0.69, 0.97, 0.98], "LDA": [0.6, 0.94, 0.98]}, "the_cell's_lowest_and_highest_optical_vibration_per_cm": {"PBEsol": [50, 787]}, "gap_eV": {"r²SCAN+rVV10": 2.63, "PBEsol": 2.23, "LDA": 2.21, "HSE06": 3.75, "dielectric-dependent hybrid": 3.57, "G₀W₀": 3.97}, "dielectric-dependent_hybrid's_share_of_exact_exchange": 0.151, "space_group": {"r²SCAN+rVV10": "Imma", "PBEsol": "Imma", "LDA": "Imma"}, "a_b_c_A": {"r²SCAN+rVV10": [3.683, 3.888, 9.814], "PBEsol": [3.676, 3.883, 9.839], "LDA": [3.652, 3.855, 9.745]}, "angles_deg": {"r²SCAN+rVV10": [90.0, 90.0, 90.0], "PBEsol": [90.0, 90.0, 90.0], "LDA": [90.0, 90.0, 90.0]}, "volume_per_formula_unit_A3": {"r²SCAN+rVV10": 35.13, "PBEsol": 35.11, "LDA": 34.29}, "mean_polar_shift_of_Ti_along_a_b_c_A": {"r²SCAN+rVV10": [0.0, 0.0, 0.0], "PBEsol": [0.0, 0.0, 0.0], "LDA": [0.0, 0.0, 0.0]}, "as_a_film": {"normal_along_a_b_c": [1.0, 0.0, 0.0], "mean_stress_in_the_plane_GPa": {"r²SCAN+rVV10": 7.8, "PBEsol": 7.3, "LDA": 8.1}, "energy_over_the_stress-free_cell_meV_per_formula_unit": {"r²SCAN+rVV10": 53.4, "PBEsol": 49.4, "LDA": 54.1}}, "what_explains_them_in_r²SCAN+rVV10": {"by_element": {"Ti": {"mean_bond_A": 1.956, "shortest_bond_A": 1.905, "coordination": 5.8, "largest_shift_A": 0.06, "mean_PBEsol_born_charge_along_a_b_c_e": [6.83, 6.1, 5.63]}, "O": {"largest_shift_A": 0.04, "mean_PBEsol_born_charge_along_a_b_c_e": [-3.41, -3.05, -2.81]}}, "framework's_bonds": {"ideal": 48, "lost": 0, "new": 0}, "valence_edge": {"over_the_mean_potential_at_the_oxygen_cores_eV": 122.21, "elements'_shares": {"O": 0.97}}, "conduction_edge": {"over_the_mean_potential_at_the_oxygen_cores_eV": 124.84, "elements'_shares": {"Ti": 0.98}}}, "changes": {"from": "anatase TiO₂, as a (100) film at 0% biaxial strain", "1000 over the static permittivity normal to the film": {"r²SCAN+rVV10": 4.5, "PBEsol": 5.0, "LDA": 5.4, "methods_agree_on_the_sign": "yes"}, "1000 over the mean static permittivity": {"r²SCAN+rVV10": -5.7, "PBEsol": -6.3, "LDA": -5.5, "methods_agree_on_the_sign": "yes"}, "the permittivity between fields of ±1 MV/cm normal to the film": {"r²SCAN+rVV10": -11.7, "PBEsol": -14.9, "LDA": -11.6, "methods_agree_on_the_sign": "yes"}, "the gap, in eV": {"r²SCAN+rVV10": 0.08, "PBEsol": 0.09, "LDA": 0.1, "HSE06": 0.06, "dielectric-dependent hybrid": 0.07, "methods_agree_on_the_sign": "yes"}}, "a_further_search": "A search three times as long as the first, from another seed, ended no more than 0.5 meV per formula unit lower in PBEsol.", "r²SCAN+rVV10_structure": {"cell_A": [[3.683, 3.888, 0.0], [3.683, -3.888, 0.0], [0.0, 0.0, -9.814]], "fractional_positions": {"Ti": "0.0000 0.5000 0.4944; 0.5000 0.0000 0.4944; 0.2500 0.2500 0.2556; 0.0000 0.0000 0.9944; 0.2500 0.7500 0.7556; 0.7500 0.2500 0.7556; 0.7500 0.7500 0.2556; 0.5000 0.5000 0.9944", "O": "0.0000 0.5000 0.2961; 0.0000 0.5000 0.7057; 0.0000 0.0000 0.7961; 0.5000 0.0000 0.2961; 0.2500 0.2500 0.0443; 0.2500 0.2500 0.4539; 0.5000 0.0000 0.7057; 0.0000 0.0000 0.2057; 0.2500 0.7500 0.5443; 0.2500 0.7500 0.9539; 0.5000 0.5000 0.7961; 0.7500 0.2500 0.5443; 0.7500 0.7500 0.0443; 0.7500 0.7500 0.4539; 0.7500 0.2500 0.9539; 0.5000 0.5000 0.2057"}}, "run_times": ["a search with the learned potential PET-MAD, 3 runs (24 atoms): 60 to 101 s each on 16 vCPUs (AMD EPYC).", "PBEsol relaxation in VASP, 5 runs (24 atoms): 68 to 227 s each on 16 vCPUs (AMD EPYC, Intel Xeon).", "PBEsol forces on displaced atoms in VASP, 2 runs (24 atoms): 509 to 558 s each on 16 vCPUs (AMD EPYC, Intel Xeon).", "r²SCAN+rVV10 relaxation in VASP, 2 runs (24 atoms): 640 to 1,164 s each on 16 vCPUs (AMD EPYC, Intel Xeon).", "PBEsol permittivity and Born charges by perturbation theory in VASP, 3 runs (24 atoms): 528 to 895 s each on 16 vCPUs (AMD EPYC, Intel Xeon).", "r²SCAN+rVV10 forces on displaced atoms in VASP, 3 runs (24 atoms): 898 to 955 s each on 16 vCPUs (AMD EPYC).", "r²SCAN+rVV10 relaxation under constant forces in VASP (24 atoms): 654 s on 16 vCPUs (AMD EPYC).", "r²SCAN+rVV10 levels on a fine mesh in VASP (24 atoms): 548 s on 16 vCPUs (Intel Xeon).", "PBEsol relaxation under constant forces in VASP (24 atoms): 115 s on 16 vCPUs (AMD EPYC).", "PBEsol levels on a fine mesh in VASP, 3 runs (24 atoms): 177 to 267 s each on 16 vCPUs (AMD EPYC, Intel Xeon).", "LDA relaxation in VASP, 2 runs (24 atoms): 170 to 190 s each on 16 vCPUs (AMD EPYC, Intel Xeon).", "LDA forces on displaced atoms in VASP, 2 runs (24 atoms): 302 to 509 s each on 16 vCPUs (AMD EPYC).", "LDA permittivity and Born charges by perturbation theory in VASP (24 atoms): 517 s on 16 vCPUs (AMD EPYC).", "LDA relaxation under constant forces in VASP (24 atoms): 98 s on 16 vCPUs (Intel Xeon).", "LDA levels on a fine mesh in VASP (24 atoms): 230 s on 16 vCPUs (Intel Xeon).", "HSE06 single point in VASP, 2 runs (24 atoms): 485 to 723 s each on 32 vCPUs (AMD EPYC).", "dielectric-dependent hybrid single point in VASP (24 atoms): 639 s on 32 vCPUs (AMD EPYC).", "PBEsol levels corrected by G₀W₀ in VASP (6 atoms): 765 s on 32 vCPUs (AMD EPYC)."]}